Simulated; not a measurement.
{"formula": "C5H6ClN3O", "space_group": "P2_1/c", "property": "Bader charges", "method": {"name": "r²SCAN+rVV10, with Bader's analysis of the density", "program": "our DFT code", "known_error": "In our tests on over 100 crystals, our DFT code's and VASP's mean charges of an element differed by 0.01 e in the median, and by about 0.3 e at most, in perchlorates, where our DFT code's match a calculation with all the electrons."}, "notes": ["Sites are numbered by element in the order of the structure's list, and are given only where an element's atoms differ by 0.05 e or more.", "A Bader charge is not an oxidation state: in a salt it's usually smaller, and in an alloy it also counts how the atoms share the space.", "Our own script averages the atoms' charges, and gives any maximum of the density on a bond between two like atoms of a non-metal or metalloid to those atoms.", "The remaining notes are on the crystal's structure and ground state.", "In a crystal of molecules, the gap in r²SCAN+rVV10 was typically 35 to 45% narrower than by G₀W₀ in our tests."], "values": {"mean_charges_e": {"C": 0.81, "H": 0.22, "O": -1.17, "N": -1.31, "Cl": -0.25}, "charges_of_unlike_sites_e": {"C1": 0.69, "C2": 0.06, "C3": 1.69, "C4": 1.21, "C5": 0.42, "H1": 0.5, "H2": 0.13, "H3": 0.07, "H4": 0.48, "H5": 0.06, "H6": 0.05}, "mean_basin_volumes_Å3": {"C": 7.5, "H": 5.0, "O": 13.7, "N": 16.4, "Cl": 28.5}}, "structure": {"cell": {"a": 3.671, "b": 16.395, "c": 10.658, "beta": 95.04}, "sites": [["C", "4e", 0.0416, 0.1092, 0.2392], ["C", "4e", 0.1588, 0.1863, 0.2741], ["C", "4e", 0.1772, 0.1258, 0.0382], ["C", "4e", 0.2945, 0.2303, 0.1754], ["C", "4e", 0.4331, 0.6486, 0.8954], ["H", "4e", 0.1071, 0.0368, 0.9042], ["H", "4e", 0.158, 0.2113, 0.3679], ["H", "4e", 0.2536, 0.6861, 0.9473], ["H", "4e", 0.2941, 0.1299, 0.8564], ["H", "4e", 0.2853, 0.5982, 0.8483], ["H", "4e", 0.3441, 0.1255, 0.5398], ["O", "4e", 0.4237, 0.1949, 0.7037], ["N", "4e", 0.0461, 0.0769, 0.1262], ["N", "4e", 0.1823, 0.0959, 0.9221], ["N", "4e", 0.3021, 0.2026, 0.0596], ["Cl", "4e", 0.1235, 0.5454, 0.1473]], "relaxed_in": "r²SCAN+rVV10", "starting_structure": "a measured one from the Crystallography Open Database"}, "ground_state": {"method": "r²SCAN+rVV10", "program": "our DFT code", "energy_above_hull_meV_per_atom": 252, "magnetic_order": "none"}, "run_times": {"this_property": ["Our DFT code, r²SCAN+rVV10 single point with Bader charges (64 atoms, 72 k-points): 47 s on 16 vCPUs (Intel Xeon)."]}}